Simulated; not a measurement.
{"property": "migration barrier of a dopant or an impurity", "host": "Si3N4", "host_structure": "β-phase", "guest": "As", "defect": "interstitial As", "charge": -1, "unpaired_electrons": 0, "choice_of_charge": "A rough first look in r²SCAN tried the charges +5, +3, +1 and −1, and set aside +5, for which it had no lowest form that held its carriers. This one was taken as the lowest of the rest over part of the gap. It needn't be the stable one at a given Fermi level.", "definition": "The highest point of the lowest path that was found on which the guest can travel without end in at least one direction, counted from the defect's lowest form (a form is a relaxed local minimum), at a fixed charge and spin. As for diffusion in equilibrium, the path needn't pass through that form, though a guest that starts there has to get out of it first. The guest may take a host atom's site while that atom stays beside it (within 3.3 Å for the lowest form, unless the path has a lower one, and about 4.3 Å on the way, or 0.3 Å more in the larger cell). It leaves out the energy to form the defect, and any trapping at others.", "method": "Plane-wave PAW DFT in our DFT code, on the host's r²SCAN lattice, with the supercell fixed and all atoms free. Forms were relaxed from many starts and joined by climbing-image elastic bands, in r²SCAN at 420 eV, in 126 sites with one mean-value k-point. The search then went on from its low forms and hops in 280 sites with the Γ point. In all it took 74 relaxations and 55 bands in r²SCAN. r²SCAN's barrier is from single points on the deciding structures, at 520 eV with one mean-value k-point. HSE06's adds to each of those the change from r²SCAN to HSE06 in the 126-site cell, where both relaxed the forms and the bands. HSE06 had no search of its own. The barrier has no spin polarisation. Single points at 420 eV, with the searches' k-points, then tested the lowest form and the highest saddle against r²SCAN's triplet and, if that lay under 2.5 eV above, against a start with opposite spins. Warnings about magnetism can come from those. A charged cell has a uniform background, and no correction, which would nearly cancel in a barrier. There is no zero-point, thermal, spin–orbit or added dispersion term.", "known_errors": "Against measured barriers of interstitials, r²SCAN missed 13 in covalent semiconductors, mostly silicon, by 0.11 eV on average (at worst 0.75 too low); 5 of H, Li and He in TiO₂, SnO₂ and In₂O₃ by 0.42 eV on average (at worst 1.15 too low); and 10 loosely measured ones, most in nitrides, by 0.43 eV on average (at worst 1.15 too low). HSE06 did about as well. None was of a halogen or in HfO₂, ZrO₂ or Al₂O₃, and a measured barrier can include trapping or be along a harder direction. The search can miss a lower form or path. A second one, with other random starts and twice the effort, moved 3 of 97 barriers by over 0.1 eV. VASP, on the same structures, came within 0.02 eV of 18 r²SCAN barriers of closed-shell defects in hosts with a gap, on average, and 0.11 at worst.", "migration_barrier_eV": {"r2SCAN": 0.38, "HSE06": 0.36}, "r2SCAN_barrier_is_for_travel": "along [0 0 1]", "directions": {"about": "These are r²SCAN's as relaxed, and those by extent count from form A. Directions and planes are in the conventional cell, and stand for their equivalents, which together may span more dimensions than one path does. All but the lowest had a lighter search, and so are upper bounds.", "r2SCAN_barriers_by_extent_of_travel_eV": {"along [0 0 1]": 0.37}}, "path": {"about": "Structures and energies here are r²SCAN's as relaxed, before the final single points, and energies count from form A. A letter stands for all of a form's copies by symmetry, and a hop may be taken either way. Up to five of the lowest forms are listed, with those on the path. Other atoms than those named may lie well off their sites.", "forms": {"A": {"r2SCAN_energy_eV": 0.0, "is": "As between the sites. Nearest to the guest are 1 N at 2.14 Å, 1 Si at 2.32 Å, 1 N at 2.61 Å and 1 Si at 2.67 Å."}, "B": {"r2SCAN_energy_eV": 3.37, "is": "As on a site of N, with a displaced N atom 1.9 Å from it. Nearest to the guest are 1 N at 1.87 Å and 3 Si at 2.14 to 2.20 Å."}, "C": {"r2SCAN_energy_eV": 3.63, "is": "As between the sites, with a displaced N atom 1.8 Å from it. Nearest to the guest are 1 N at 1.76 Å and 1 Si at 2.19 Å."}, "D": {"r2SCAN_energy_eV": 4.01, "is": "As 0.8 Å from a site of N, with a displaced N atom 1.9 Å from it. Nearest to the guest are 1 N at 1.93 Å and 4 Si at 2.08 to 2.41 Å."}, "E": {"r2SCAN_energy_eV": 5.17, "is": "As between the sites. Nearest to the guest are 2 N at 2.02 Å and 6 Si at 2.32 to 2.33 Å."}}, "hops": [{"hop": 1, "between": ["A", "A"], "largest_moves": "As by 1.6 Å", "r2SCAN_energies_along_it_eV": [0.0, 0.09, 0.37, 0.09, 0.0], "is_the_highest": true}], "a_sequence_of_hops_that_repeats": [1], "at_the_highest_saddle": "Nearest to the guest are 2 N at 2.42 Å, 6 Si at 2.68 to 2.83 Å and at least 4 N at 2.82 to 2.83 Å."}, "r2SCAN_as_relaxed_by_sites_in_the_supercell_eV": {"126": 0.39, "280": 0.37, "126, for the larger cell's form and saddle": 0.38}, "structures": {"about": "The cells are the host's r²SCAN ones. The atoms are those within 4.5 Å of the guest, in Å from it, as r²SCAN relaxed them. The saddle needn't lie beside the lowest form.", "space_group": "P6_3/m (176)", "conventional_cell_ang": [[7.605, 0.0, 0.0], [-3.803, 6.587, 0.0], [0.0, 0.0, 2.906]], "supercell_ang": [[0.0, 0.0, 14.528], [15.211, 0.0, 0.0], [-7.606, 13.173, 0.0]], "lowest_form": ["As 0.00 0.00 0.00", "N -1.07 1.86 0.00", "Si 2.00 1.17 0.00", "N 2.55 -0.56 0.00", "Si -2.54 0.81 0.00", "Si -0.23 2.37 -1.50", "Si -0.23 2.37 1.50", "N 1.45 1.94 -1.54", "N 1.45 1.94 1.55", "N -1.52 -2.44 0.00", "N -2.60 -0.13 -1.46", "N -2.60 -0.13 1.47", "Si 0.14 -3.02 0.00", "N 0.99 -2.54 -1.44", "N 0.99 -2.54 1.44", "Si 2.38 -1.48 -1.45", "Si 2.38 -1.48 1.45", "Si -2.30 -1.86 -1.44", "Si -2.30 -1.86 1.45", "N -1.09 1.84 -2.91", "N -1.09 1.84 2.91", "N 2.33 -0.50 -2.89", "N 2.33 -0.50 2.89", "Si 2.18 1.25 -2.91", "Si 2.18 1.25 2.92", "Si -2.50 0.83 -2.90", "Si -2.50 0.83 2.90", "N -1.44 -2.28 -2.90", "N -1.44 -2.28 2.90", "N 3.69 1.86 0.00", "Si 0.15 -2.99 -2.89", "Si 0.15 -2.99 2.90", "N -3.88 1.89 0.00", "N -0.08 4.09 -1.46", "N -0.08 4.09 1.46"], "highest_saddle": ["As 0.00 0.00 0.00", "N -2.32 0.18 -0.68", "N 2.32 -0.18 0.68", "Si 0.18 -2.59 0.68", "Si -0.18 2.59 -0.68", "Si -2.38 1.17 0.79", "Si 2.38 -1.17 -0.79", "N -1.56 -2.23 0.76", "N 1.56 2.23 -0.75", "N -1.18 2.45 0.79", "N 1.18 -2.45 -0.79", "Si -2.23 -1.60 -0.71", "Si 2.23 1.60 0.71", "N -1.01 2.19 -2.17", "N 1.01 -2.19 2.17", "N -1.38 -2.04 -2.17", "N 1.38 2.04 2.17", "N -2.43 0.18 2.21", "N 2.43 -0.18 -2.21", "Si -2.38 1.15 -2.16", "Si 2.38 -1.15 2.17", "Si -2.26 -1.56 2.19", "Si 2.26 1.56 -2.19", "Si 0.23 -2.74 -2.20", "Si -0.23 2.74 2.20", "N -2.37 0.19 -3.61", "N 2.37 -0.19 3.61", "N 1.02 -2.18 -3.65", "N -1.02 2.18 3.65", "N 1.40 1.99 -3.64", "N -1.40 -1.99 3.64", "N 0.00 -4.37 0.72", "N 0.00 4.37 -0.72", "N -3.80 2.18 0.74", "N 3.80 -2.18 -0.74", "N -3.84 -2.21 -0.75", "N 3.84 2.21 0.75"]}, "warnings_in_any_run_including_those_set_aside": {"cutoff_below_recommended": "The cutoff of 420 eV is below the recommended 500 eV.", "neb_end_point": "The last end point is at least 0.375 eV higher than another geometry on the same side of the energy maximum, so the barrier from this end point is underestimated.", "lost_moment": "An atom or the cell lost its initial magnetic moment."}, "run_times": ["a first look at one charge, with several r²SCAN relaxations side by side, in our DFT code (127 atoms): 226 s on 16 vCPUs (AMD EPYC).", "a stretch of the search, which is many r²SCAN relaxations and elastic bands, in our DFT code, 3 runs (127 to 281 atoms): 1,205 to 6,440 s each on 16 vCPUs (AMD EPYC).", "r²SCAN single point, in our DFT code, 2 runs (127 atoms): 21 s each on 16 vCPUs (AMD EPYC).", "r²SCAN single point, at the higher cutoff and on the finer mesh, in our DFT code, 2 runs (281 atoms): 42 to 54 s each on 16 vCPUs (AMD EPYC).", "relaxations in r²SCAN and then in HSE06, in our DFT code (127 atoms): 141 s on 16 vCPUs (AMD EPYC).", "elastic bands in r²SCAN and then in HSE06, with their ends' relaxations, in our DFT code (127 atoms): 487 s on 16 vCPUs (AMD EPYC).", "HSE06 single point, in our DFT code (127 atoms): 59 s on 16 vCPUs (AMD EPYC).", "r²SCAN single points that test a closed shell against spin-polarised states, in our DFT code (281 atoms): 203 s on 16 vCPUs (AMD EPYC).", "r²SCAN and HSE06 single points that test a closed shell against spin-polarised states, in our DFT code, 2 runs (127 atoms): 392 to 486 s each on 16 vCPUs (AMD EPYC)."]}